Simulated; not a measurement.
{"formula": "Na2W4O13", "space_group": "C2/m", "property": "Seebeck coefficient against doping and temperature", "of": {"carriers": "holes"}, "method": {"name": "Boltzmann equation at a constant relaxation time, on HSE06's bands with spin–orbit coupling, as our own script fitted them to its levels and r²SCAN's", "program": "The DFT code and BoltzTraP2 26.3.1", "known_error": "In our only tests with gaps over 1 eV in r²SCAN, on three oxides and TiCoSb, whose gaps reach 2.2 eV, it fell short of all 14 measured coefficients, typically by a third. Our checks add no k-points between the lines that a note describes, so a value can occasionally be off by several times what they show, above all where many bands cross near an edge, as in a supercell."}, "notes": ["Each mass is that of one parabolic band with as many holes and the same conductivity or Seebeck coefficient.", "While one sign of carrier conducts, the coefficient depends on how the relaxation time changes with energy, and not on its length. The second set of values has scattering in proportion to the density of states, which in doped crystals missed measurements by more, nearly always falling short, and sometimes had the wrong sign.", "Doping only moves the Fermi level in the static crystal's bands, which is crude at 10²¹ per cm³. Phonon drag and polarons are left out, and whether the crystal can be so doped or so heated isn't calculated.", "The remaining notes are on the crystal's structure and ground state.", "The gap in r²SCAN is typically 20 to 30% too narrow, by our tests."], "caution": "Some of these results are doubtful; see the notes after them.", "structure": {"cell": {"a": 16.527, "b": 3.776, "c": 8.414, "beta": 96.15}, "sites": [["Na", "4i", 0.2877, 0, 0.8072], ["W", "4i", 0.0877, 0, 0.8704], ["W", "4i", 0.0984, 0, 0.4759], ["O", "2a", 0, 0, 0], ["O", "4i", -0.0011, 0, 0.6551], ["O", "4i", 0.1526, 0, 0.6937], ["O", "4i", 0.1722, 0, 0.0132], ["O", "4i", 0.1749, 0, 0.3499], ["O", "4i", 0.4057, 0, 0.5028], ["O", "4i", 0.4234, 0, 0.1442]], "relaxed_in": "r²SCAN", "starting_structure": "a calculated one from the Materials Project"}, "values": {"net_doping_per_cm3": [1e+18, 1e+19, 1e+20, 1e+21], "seebeck_coefficient_microvolt_per_K": {"300 K": [698, 499, 300, 97], "600 K": [751, 552, 354, 156], "900 K": [784, 586, 388, 190]}, "seebeck_coefficient_with_scattering_by_density_of_states_microvolt_per_K": {"300 K": [722, 524, 323, 93], "600 K": [750, 551, 351, 146], "900 K": [779, 581, 382, 184]}, "seebeck_coefficient_by_axis_microvolt_per_K": {"best conducting": {"300 K": [699, 501, 301, 97], "600 K": [751, 553, 354, 156], "900 K": [785, 586, 388, 190]}, "second": {"300 K": [626, 427, 228, null], "600 K": [null, null, null, null], "900 K": [null, null, null, null]}, "third": {"300 K": [null, null, null, null], "600 K": [null, null, null, null], "900 K": [null, null, null, null]}}, "conductivity_over_relaxation_time_1e18_per_ohm_m_s": {"300 K": [0.0083, 0.083, 0.83, 8.2], "600 K": [0.0082, 0.082, 0.82, 8.1], "900 K": [0.008, 0.08, 0.8, 7.9]}, "conductivity_over_relaxation_time_by_axis_1e18_per_ohm_m_s": {"best conducting": {"300 K": [0.024, 0.24, 2.4, 24], "600 K": [0.024, 0.24, 2.4, 24], "900 K": [0.024, 0.24, 2.4, 23]}, "second": {"300 K": [0.00055, 0.0055, 0.051, null], "600 K": [null, null, null, null], "900 K": [null, null, null, null]}, "third": {"300 K": [null, null, null, null], "600 K": [null, null, null, null], "900 K": [null, null, null, null]}}, "fermi_level_below_the_valence_band_top_eV": {"300 K": [-0.16, -0.1, -0.04, 0.05], "600 K": [-0.35, -0.23, -0.11, 0.04], "900 K": [-0.56, -0.38, -0.2, 0.01]}, "conductivity_mass_in_electron_masses": {"300 K": [3.4, 3.4, 3.4, 3.4], "600 K": [3.5, 3.5, 3.5, 3.5], "900 K": [3.5, 3.5, 3.5, 3.6]}, "seebeck_mass_in_electron_masses": {"300 K": [4.9, 4.8, 4.7, 3.5], "600 K": [3.7, 3.7, 3.6, 3.2], "900 K": [3.2, 3.2, 3.1, 2.9]}, "highest_power_factor_over_relaxation_time_1e10_W_per_m_K2_s": {"300 K": 10, "600 K": 20, "900 K": 28}, "doping_at_that_power_factor_per_cm3": {"300 K": 4e+20, "600 K": 9e+20, "900 K": 1e+21}, "seebeck_coefficient_at_that_power_factor_microvolt_per_K": {"300 K": 181, "600 K": 169, "900 K": 190}, "gap_of_these_bands_eV": 2.54}, "ground_state": {"method": "r²SCAN", "program": "dft", "energy_above_hull_meV_per_atom": 6, "magnetic_order": "none"}, "notes_on_the_results": {"notes": ["The bands are r²SCAN's, corrected by a fit to HSE06's own levels at 39 k-points. Near the edges the fit misses a point that is left out of it by about 1 meV, on average.", "The bands have a gap of 2.54 eV, against a gap of 1.68 eV in r²SCAN with spin–orbit coupling.", "Within 0.3 eV of their top, the valence bands have maxima at the zone-boundary point k = (0.5, 0.5, −0.5) (one valley) and at the zone-boundary point k = (0.5, 0.5, −0.5) (one valley, 0.12 eV lower). Here k is in the reciprocal axes of the conventional cell. Valleys with a barrier of under 15 meV between them count as one. Where two bands cross, the interpolation can make the crossing look like a valley.", "The sums count the calculated bands' states within 1.2 eV of the band edges, with BoltzTraP2's limit on the Fermi function's argument (fd._FD_XMAX) set to 60. For the second set, our script finds the mean squared velocity at each energy in bins of 0.005 meV, on up to eight randomly shifted k-meshes.", "BoltzTraP2 interpolated the bands from 940 k-points that symmetry leaves distinct, and misses further points near the edges by about 1 meV. The crystal's lattice planes lie up to 8.4 Å apart, so each k-point near a band edge was put on a line of 16 across the zone, at right angles to those planes. As a check, the sums were repeated with lines of half as many, and with a Fourier series that is smoother from one line to the next, each time with other random shifts. That changes the given tables of Seebeck coefficients and conductivities by 1% or less, with a coefficient's size taken as at least 86 μV/K and at most 500. The values along an axis are null wherever it conducts under 2% as well as the best, since the fit's errors of a few meV can exceed the bands' own dispersion along it.", "The values without an axis are for grains of all orientations side by side. In so low a symmetry the axes are the conductivity's principal ones, which are found anew at each doping and temperature. It can conduct under 5% as well along the second and along the third as it does at best, so the coefficient there is of little use.", "The highest power factor is sought among the dopings of 10¹⁷ to 10²¹ per cm³ that give the coefficient the carriers' own sign, and leave the Fermi level within 0.5 eV of the gap. At 900 K it is still rising at one of those limits.", "The remaining notes are on the crystal's structure and ground state.", "The crystal lies 6 meV per atom above another structure of this formula, one from the Materials Project in space group P-1."]}, "run_times": {"this_property": ["r²SCAN+SOC single point with band energies, 8 runs (19 atoms, 36 k-points): from 11 s (bands at 9 k-points) to 39 s (bands at 74 k-points) on 16 vCPUs (AMD EPYC), summing to 3.9 min.", "Gaussian-process model of a hybrid's correction to the bands, 3 runs: 1 to 2 s each on 4 vCPUs (Intel Xeon), summing to 5 s.", "HSE06+SOC single point with band energies, 3 runs (19 atoms, 25 k-points, light settings): from 62 s (bands at 9 k-points) to 64 s (bands at 12 k-points) on 32 vCPUs (AMD EPYC), summing to 3.1 min.", "r²SCAN+SOC single point with band energies, 6 runs (19 atoms, 36 k-points): from 44 s to 84 s (both of those: bands at 86 k-points) on 16 vCPUs (Intel Xeon), summing to 6.5 min.", "BoltzTraP2, band interpolation and Boltzmann transport, 3 runs (19 atoms, 10 bands): from 18 s (732 irreducible k-points) to 23 s (940 irreducible k-points) on 4 vCPUs (AMD EPYC), summing to 62 s.", "BoltzTraP2, band interpolation and search for valleys (19 atoms, 10 bands, 434 irreducible k-points): 4 s on 4 vCPUs (AMD EPYC).", "Together these used 4.5 vCPU-hours."]}}